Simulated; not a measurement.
{"formula": "Pd3V2S8", "space_group": "P-3m1", "property": "infrared spectrum", "method": {"name": "r²SCAN+rVV10, from the harmonic vibrations at Γ and the Born charges, with the response to a field in r²SCAN", "program": "dft", "known_error": "In our tests of r²SCAN on 200 measured infrared and Raman lines of 41 crystals, half of the frequencies were within 1.6% and nine in ten within 7%, soft ones worst, but no intensity was compared with a measurement."}, "notes": ["By symmetry, the optical modes are 4A1g + 5Eg, seen in Raman spectra alone; 5A2u + 7Eu, seen in infrared spectra alone; and 2A1u + A2g, seen in neither.", "Only a few kinds of bond are examined in naming a mode's motion, so it may also stretch others.", "The lines are at their harmonic, transverse frequencies. Stability away from Γ wasn't calculated. Intensities are areas, averaged over directions and for a mole of the formula as it's written. A relative one has the largest as 100, and is null where symmetry forbids the line. Brackets give the direction of the field that is absorbed. Only the main shares of the kinetic energy are given."], "caution": "The crystal's structure or ground state is in some doubt; see the notes after the results.", "structure": {"cell": {"a": 7.235, "c": 6.352}, "sites": [["Pd", "3e", 0.5, 0, 0], ["V", "2d", "1/3", "2/3", 0.3119], ["S", "2d", "1/3", "2/3", 0.6331], ["S", "6i", 0.1716, 0.8284, 0.1852]], "relaxed_in": "r²SCAN+rVV10", "starting_structure": "a calculated one from the Open Quantum Materials Database"}, "values": {"infrared_active_lines": 12, "strongest_line_cm-1": 575, "its_intensity_km_per_mol": 987, "total_intensity_km_per_mol": 1177, "highest_polar_longitudinal_frequency_cm-1": 589, "lines": [{"frequency_cm-1": 77, "symmetry": "Eu (⊥ c)", "relative_intensity": 0, "raman_active": false, "kinetic_energy": "Pd 67%, S 29%"}, {"frequency_cm-1": 80, "symmetry": "A1u", "relative_intensity": null, "raman_active": false, "kinetic_energy": "Pd 68%, S 32%"}, {"frequency_cm-1": 100, "symmetry": "Eg", "relative_intensity": null, "raman_active": true, "kinetic_energy": "S 84%, V 16%"}, {"frequency_cm-1": 114, "symmetry": "Eu (⊥ c)", "relative_intensity": 0, "raman_active": false, "kinetic_energy": "S 51%, Pd 49%"}, {"frequency_cm-1": 127, "symmetry": "A2u (∥ c)", "relative_intensity": 0, "raman_active": false, "kinetic_energy": "Pd 80%"}, {"frequency_cm-1": 136, "symmetry": "Eu (⊥ c)", "relative_intensity": 0, "raman_active": false, "kinetic_energy": "Pd 64%, S 36%"}, {"frequency_cm-1": 148, "symmetry": "A1g", "relative_intensity": null, "raman_active": true, "kinetic_energy": "S 54%, V 46%", "motion": "shifts VS₄ groups"}, {"frequency_cm-1": 157, "symmetry": "Eg", "relative_intensity": null, "raman_active": true, "kinetic_energy": "S 68%, V 32%", "motion": "bends VS₄ groups"}, {"frequency_cm-1": 188, "symmetry": "Eu (⊥ c)", "relative_intensity": 12, "raman_active": false, "kinetic_energy": "S 41%, V 36%, Pd 23%", "motion": "bends VS₄ groups"}, {"frequency_cm-1": 191, "symmetry": "A2u (∥ c)", "relative_intensity": 0, "raman_active": false, "kinetic_energy": "Pd 46%, S 29%, V 25%"}, {"frequency_cm-1": 235, "symmetry": "Eg", "relative_intensity": null, "raman_active": true, "kinetic_energy": "S 96%", "motion": "stretches Pd–S"}, {"frequency_cm-1": 261, "symmetry": "A2g", "relative_intensity": null, "raman_active": false, "kinetic_energy": "S 100%", "motion": "turns VS₄ groups"}, {"frequency_cm-1": 261, "symmetry": "Eu (⊥ c)", "relative_intensity": 0, "raman_active": false, "kinetic_energy": "S 70%, Pd 26%", "motion": "stretches Pd–S"}, {"frequency_cm-1": 277, "symmetry": "A1g", "relative_intensity": null, "raman_active": true, "kinetic_energy": "S 96%", "motion": "bends VS₄ groups"}, {"frequency_cm-1": 281, "symmetry": "A2u (∥ c)", "relative_intensity": 2, "raman_active": false, "kinetic_energy": "S 72%, Pd 26%", "motion": "stretches Pd–S"}, {"frequency_cm-1": 289, "symmetry": "A1u", "relative_intensity": null, "raman_active": false, "kinetic_energy": "S 68%, Pd 32%", "motion": "turns VS₄ groups"}, {"frequency_cm-1": 306, "symmetry": "Eu (⊥ c)", "relative_intensity": 0, "raman_active": false, "kinetic_energy": "S 78%, Pd 21%", "motion": "bends VS₄ groups"}, {"frequency_cm-1": 313, "symmetry": "Eg", "relative_intensity": null, "raman_active": true, "kinetic_energy": "S 99%", "motion": "bends VS₄ groups"}, {"frequency_cm-1": 414, "symmetry": "A2u (∥ c)", "relative_intensity": 0, "raman_active": false, "kinetic_energy": "S 98%", "motion": "stretches V–S symmetrically"}, {"frequency_cm-1": 423, "symmetry": "A1g", "relative_intensity": null, "raman_active": true, "kinetic_energy": "S 99%", "motion": "stretches V–S symmetrically"}, {"frequency_cm-1": 493, "symmetry": "Eg", "relative_intensity": null, "raman_active": true, "kinetic_energy": "S 53%, V 47%", "motion": "stretches V–S antisymmetrically"}, {"frequency_cm-1": 495, "symmetry": "Eu (⊥ c)", "relative_intensity": 2, "raman_active": false, "kinetic_energy": "S 56%, V 42%", "motion": "stretches V–S antisymmetrically"}, {"frequency_cm-1": 571, "symmetry": "A1g", "relative_intensity": null, "raman_active": true, "kinetic_energy": "S 51%, V 49%", "motion": "stretches V–S antisymmetrically"}, {"frequency_cm-1": 575, "symmetry": "A2u (∥ c)", "relative_intensity": 100, "raman_active": false, "kinetic_energy": "S 53%, V 47%", "motion": "stretches V–S antisymmetrically"}]}, "ground_state": {"method": "r²SCAN+rVV10", "program": "dft", "energy_above_hull_meV_per_atom": 53, "magnetic_order": "none"}, "notes_on_the_results": {"notes": ["The Born charges, as means over directions and each element's atoms, are −0.53 for Pd, 1.85 for V and −0.26 for S. A line's dipole needn't follow from the mean Born charges, since their principal values run from −1.70 to 0.32 for Pd, from 1.00 to 3.55 for V and from −2.83 to 0.06 for S.", "The remaining notes are on the crystal's structure and ground state.", "At its size, the gap in r²SCAN+rVV10 is typically 20 to 40% too narrow, by our tests, and can be under half the real one."]}, "run_times": {"this_property": ["r²SCAN+rVV10 finite-difference Γ-point phonons with their ground state (13 atoms, 5×5×5 k-mesh): 79 s on 16 vCPUs (AMD EPYC).", "r²SCAN DFPT permittivity and Born charges with their ground state (13 atoms, 5×5×5 k-mesh, further k-points of its own for the field's response): 22 s on 16 vCPUs (AMD EPYC).", "Together these used 27 vCPU-minutes."]}}